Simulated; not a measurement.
{"fragment": "I", "formula": "I", "covered_by": "CH2CHCH2*, 3 in the cell, or 2.9 a nm²", "face": "δ-Ni₂Si(100)", "about": "Part of a network of reactions for the thermal atomic layer deposition of Ni2Si on itself. The slab was cut from the crystal at rev-vdW-DF2's lattice (a = 5.016, b = 3.715, c = 7.040 Å), and is 6.9 Å thick, with its lowest 44% of atoms held and Ni outermost. In rev-vdW-DF2 it had the lowest surface energy, by only 1 to 3%, of 57 endings of 9 low-index faces that aren't polar, each in its smallest cell, at chemical potentials midway between those of the film's equilibria with its two neighbouring solids. In rev-vdW-DF2's tests of this slab with Cl, CO and an adatom, a finer k-mesh than the energies' moved an energy of adsorption by up to 0.007 eV (0.5%), a wider cell (where the site was the same) by 0.009 eV (0.7%), and more held layers by 0.07 eV (5.0%), where the percentages are of those energies' mean size. The film is taken to be this form of the crystal, though it may grow in another, or be amorphous.", "method": "Plane-wave PAW DFT in our DFT code. rev-vdW-DF2 made the structures and vibrations, from starts that learned potentials proposed, and r²SCAN+rVV10, optB88-vdW and RPBE are single points on those structures. optB88-vdW is close kin to rev-vdW-DF2, so their agreement shows little. RPBE has no dispersion, so it binds large fragments too weakly, to the slab and to each other. A star marks what is adsorbed. Energies are electronic, with no zero-point energy unless they say so. PET-MAD ran with D3 dispersion. The slab is Ni48Si24, with its lowest 32 atoms held, in a cell of 1.05 nm² by 22.5 Å, with a dipole correction. Its k-mesh is 2×2 shifted for structures and 3×3 for energies, which are extrapolated from a Gaussian smearing of 0.2 eV. Each energy had a search for lower electronic states. rev-vdW-DF2's also tested for a magnet, and the other methods have spin only where it found one. In a bond or a structure the slab's atoms are marked (s) and the layer's (l), and z is from the slab's highest atom under the layer alone. Atoms count as bonded within 1.22 times the sum of their covalent radii plus 0.1 Å, and hollows of different stacking aren't told apart. Wavenumbers are with the slab held still, so by the reduced mass the stretch of a bond to one of its atoms is too low, by up to about half where that atom is much the lighter. The layer is held still too, so the stretch of a heavy atom's bond to one of its light atoms can be several times too low. The layer's copies are spectators, and whatever the equation names is added to them. Every structure has that same count, which stay whole on the slab but are arranged anew, and its energy is taken against the layer alone, as its own search arranged it, which needn't be the lowest way. What is added can squeeze the spectators into the rest of a small cell, which can cost more than on a wide face at this coverage. Only a metal atom that is added, bare or in a complex, may bond to spectators, and not if one of its ligands is their like. Any other bond to one counts as another species, and so as another step. Whether such a layer would form, or last at a process's temperature, isn't tested here.", "the_layer_alone_in_rev-vdW-DF2": {"copies_by_their_bonds": {"C to 1 Ni (×3)": 3}}, "known_errors": ["Against 9 binding energies of H, O and small molecules on Ru, Rh and Ir, derived from measurements, the mean absolute error was 0.33 eV (29% of the mean size) in rev-vdW-DF2, 0.49 (43%) in r²SCAN+rVV10, 0.33 (29%) in optB88-vdW and 0.29 (25%) in RPBE. In rev-vdW-DF2, all of them were too strong. RPBE's error is mostly that of NH₃ and two alkanes, which it binds too weakly or not at all. In rev-vdW-DF2, 7 differences between them of over 0.2 eV (0.61 on average) were 25% off, and 100% had the right sign. So rev-vdW-DF2 missed our pass mark (0.2 eV and 25%, with differences under 50% off and 85% right in sign). Trends between faces are barely tested. No measured case had a halogen, a precursor or a large ligand, or was on Mo or a compound.", "That check is of clean faces. Among spectators only two values were checked, water's binding among O on Ru and CO's barrier to burning among O on Rh (with 0.44 of a layer, against the measured 0.5), and the mean absolute error was 0.18 eV (20% of the mean size) in rev-vdW-DF2, 0.33 (37%) in r²SCAN+rVV10, 0.18 (21%) in optB88-vdW and 0.27 (30%) in RPBE. These are too few for a pass.", "A lower arrangement may exist. A fragment that is no step's reactant has seldom had such a start.", "Of 161 random states and tops on covered faces, a search twice as long from another seed found one lower by over 0.1 eV for 29 (18%), by 1.12 eV at most, and only a higher one for 25. It found one for 1 of the 2 that had none.", "In 14 random cases with no spin in the narrower cells, VASP's r²SCAN+rVV10 gave the saddles' heights over their two ends within 0.008 eV of this program's on average (1.0% of their mean size), and 0.04 eV at worst."], "search": "The learned potential PET-MAD relaxed 64 starts, and then 32 changes to the lowest. Some were set aside, as it bonded to a spectator (4 starts). Another learned potential relaxed the lowest again. DFT relaxed 5 of the proposed structures.", "reaction": "I(g) → I*", "its_energy_eV": {"covered": {"rev-vdW-DF2": -2.6, "r²SCAN+rVV10": -2.68, "optB88-vdW": -2.59, "RPBE": -1.85, "range": "0.83 eV, 34% of their mean size (0.09 eV without RPBE)", "signs": "agree"}, "clean": {"rev-vdW-DF2": -3.11, "r²SCAN+rVV10": -3.24, "optB88-vdW": -3.06, "RPBE": -2.54}}, "rise_from_the_clean_face_eV": {"rev-vdW-DF2": 0.52, "r²SCAN+rVV10": 0.56, "optB88-vdW": 0.47, "RPBE": 0.69, "range": "0.22 eV, 39% of their mean size (0.09 eV without RPBE)", "signs": "agree"}, "in_rev-vdW-DF2": {"bonded": "I to 2 Ni", "bonded_on_the_clean_face": "I to 2 Ni", "bonds_to_the_slab_Å": {"I1–Ni(s)": [2.58, 2.6]}, "bader_charge_e": -0.31, "work_function_eV": {"the_layer_alone": 4.24, "with_it": 4.43}, "wavenumbers_cm-1": "51 62 117", "to_the_nearest_spectators_Å": ["I1–H(l) 3.16", "I1–H(l) 3.25", "I1–H(l) 4.53"], "structure_Å": "I1 0.00 0.00 1.97; Ni(s) 0.65 0.66 -0.46; Ni(s) -1.09 -1.17 -0.06; H(l) 1.92 -2.49 2.30; H(l) -2.74 1.71 2.37; H(l) 3.59 2.74 2.36"}, "run_times": ["a search for a fragment's layers with the learned potential PET-MAD (152 atoms): 7,235 s on 16 vCPUs (AMD EPYC).", "anneals by molecular dynamics, and relaxations with a learned potential, and not DFT (96 atoms): 108 s on one shared H100.", "relaxations with a learned potential, and not DFT, 2 runs (96 to 97 atoms): 2 to 3 s each on one shared H100.", "rev-vdW-DF2 relaxation of a slab in our DFT code, 10 runs (96 to 97 atoms): 93 to 336 s each on 16 vCPUs (AMD EPYC, Intel Xeon).", "rev-vdW-DF2 single point on a slab in our DFT code, with a search for lower electronic states, 5 runs (96 to 97 atoms): 37 to 764 s each on 16 vCPUs (AMD EPYC, Intel Xeon).", "a search for a fragment's poses with the learned potential PET-MAD (73 atoms): 57 s on 16 vCPUs (AMD EPYC).", "a search for a fragment's poses among spectators with the learned potential PET-MAD (97 atoms): 327 s on 16 vCPUs (Intel Xeon).", "r²SCAN+rVV10 single point on a slab in our DFT code, with a search for lower electronic states, 2 runs (96 to 97 atoms): 152 to 463 s each on 16 vCPUs (AMD EPYC, Intel Xeon).", "optB88-vdW single point on a slab in our DFT code, with a search for lower electronic states, 2 runs (96 to 97 atoms): 81 to 155 s each on 16 vCPUs (AMD EPYC, Intel Xeon).", "RPBE single point on a slab in our DFT code, with a search for lower electronic states, 2 runs (96 to 97 atoms): 49 to 72 s each on 16 vCPUs (AMD EPYC, Intel Xeon).", "rev-vdW-DF2 force constants of an adsorbate by finite differences in our DFT code (97 atoms): 92 s on 16 vCPUs (AMD EPYC)."]}